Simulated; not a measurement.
{"formula": "La2PtCu4Ga3", "space_group": "P-4m2", "property": "orbital make-up of the electronic states", "method": {"name": "r²SCAN, with Löwdin's projections of the states", "program": "our DFT code", "known_error": "In our tests on 61 crystals, our DFT code and VASP agreed within 0.05 eV on a centre and 1 point on a share nine times in ten, but another choice of orbitals often changes a share by 10 to 60% of itself, and typically moves a centre by 0.1 eV, or by 0.3 for an early metal's d and 0.7 for a metal's p."}, "notes": ["Our DFT code projects the states on free atoms' orbitals, made orthogonal by Löwdin's method, and our own script averages over energy, so counts and shares are approximate.", "A shell's centre is the mean energy of the middle 80% of its filled states, over all its element's atoms, and its marks are the means around their 10% and 90% points. Its count includes its share of the bonds, so a formally empty shell has one too.", "Energies are from the Fermi level, and states are counted down to −12 eV, or −17 for La 5d, Ga 4s and Ga 4p. A shell may have gaps between its marks, so its centre is a mean and needn't be a level. Weight in a distant band can pull a mark far out, and the centre too.", "Densities of states are of both spins, and are converged to about 5%, except beside narrow peaks and in dips. Those at the Fermi level are averaged over about 0.1 eV, so beside a steep edge they take in its tail.", "The rest of the states lies in shells that aren't named, such as most elements' outer s, or in no orbital, as between the atoms. Most metals' empty p shells aren't projected on, so their neighbours' counts and shares take in part of that weight.", "The d shell of La is wide enough to take in part of the neighbours' states, so its weight in the filled states and at the Fermi level can be too high.", "The f shell of La is empty in the free atom, so its count is mixed in from other states, and its weight in the filled states and at the Fermi level depends much on the projection.", "These states are calculated without spin–orbit coupling, which would split Pt 5d."], "structure": {"cell": {"a": 4.267, "c": 10.05}, "sites": [["La", "2g", 0, 0.5, 0.2455], ["Pt", "1a", 0, 0, 0], ["Cu", "1c", 0.5, 0.5, 0.5], ["Cu", "1d", 0, 0, 0.5], ["Cu", "2g", 0, 0.5, 0.8635], ["Ga", "1b", 0.5, 0.5, 0], ["Ga", "2g", 0, 0.5, 0.62]], "relaxed_in": "r²SCAN", "starting_structure": "a calculated one from the Alexandria database"}, "values": {"filled_shells": {"La 5d": {"electrons_per_atom": 2.2, "centre_eV": -2.53, "lower_mark_eV": -6.6, "upper_mark_eV": -0.3}, "La 4f": {"electrons_per_atom": 0.2, "centre_eV": -1.84, "lower_mark_eV": -4.5, "upper_mark_eV": -0.2}, "Pt 5d": {"electrons_per_atom": 9.1, "centre_eV": -3.21, "lower_mark_eV": -4.6, "upper_mark_eV": -1.3}, "Cu 3d": {"electrons_per_atom": 9.7, "centre_eV": -3.2, "lower_mark_eV": -4.1, "upper_mark_eV": -2.1}, "Ga 4s": {"electrons_per_atom": 1.3, "centre_eV": -6.44, "lower_mark_eV": -8.2, "upper_mark_eV": -1.7}, "Ga 4p": {"electrons_per_atom": 2.5, "centre_eV": -2.48, "lower_mark_eV": -5.4, "upper_mark_eV": -0.3}}, "states_at_the_fermi_level_per_eV_per_atom": 0.54, "mean_states_per_eV_per_atom_in_ranges_from_the_fermi_level": {"−1.5 to 0 eV": 0.54, "−0.3 to 0 eV": 0.58, "0 to 0.3 eV": 0.54, "0 to 1.5 eV": 0.46}, "shares_at_the_fermi_level_percent": {"Ga 4p": 38, "La 5d": 30, "Cu 3d": 10, "Pt 5d": 6, "La 4f": 4, "Ga 4s": 3, "the rest": 10}, "states_at_the_fermi_level_per_eV_per_atom_of_its_element": {"La 5d": 0.8, "La 4f": 0.097, "Pt 5d": 0.31, "Cu 3d": 0.14, "Ga 4s": 0.058, "Ga 4p": 0.68}}, "ground_state": {"method": "r²SCAN", "program": "our DFT code", "energy_above_hull_meV_per_atom": 86, "magnetic_order": "none"}, "notes_on_the_results": {"notes": ["Within 1.5 eV of the Fermi level the density of states, per eV and atom and averaged over about 0.1 eV, is highest (0.62) at −0.85 eV. Within 1.5 eV of the Fermi level it is lowest (0.36) at +1.25 eV."]}, "run_times": {"this_property": ["Our DFT code, r²SCAN single point with density of states (10 atoms, 256 k-points, 1,575-point k-mesh for the density of states): 35 s on 16 vCPUs (AMD EPYC)."]}}